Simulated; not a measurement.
{"title": "Diffusion of Be through W₂C, by W vacancies", "series": ["Be in conducting carbides, on a metal's site", "Guests in W₂C, on the W site"], "method": "Plane-wave PAW DFT in our DFT code, in a neutral periodic cell of the ideal crystal, of fixed size, at 0 K, with no zero-point energy or spin–orbit coupling. The learned potential PET-OMat-S 1.0 proposed starting structures, and gives none of the values. r²SCAN relaxed them with quicker settings: a 2×2×2 k-mesh, a smearing of 0.2 eV, coarser grids, larger cores for a host's late metals, and plane waves that fade out around 390 eV. r²SCAN's energies are single points at those structures, on a 6×6×6 mesh (interpolated from a coarser one) with that cutoff at 390 eV and a search for lower electronic and magnetic states, and are extrapolated from a smearing of 0.1 eV to none. PBEsol, RPBE and optB86b-vdW gave single points on the coarse mesh, with spin only where r²SCAN has moments and with those structures stretched to each one's own lattice, and take r²SCAN's correction for the mesh.", "search": "The potential found 28 forms and tried 108 paths between them. r²SCAN then made 20 relaxations, screened the saddles that could matter by single points, and made 7 climbing-image elastic bands, from bent starts. No saddle's vibrations were calculated. The search allows one vacancy, within 5.3 Å of the guest, and at most one host atom on a wrong site, so it leaves out clusters of vacancies. This is diffusion through the perfect lattice, while in a real film grain boundaries are often much faster.", "definitions": "The migration barrier is the highest saddle of the lowest path found on which the guest can travel without end, over the defect's lowest form. The pair has to travel as a whole, so the vacancy must also get round the guest, or leave it and come back. A binding energy is positive where the two attract. The activation energies are the highest saddle over the lone guest on its site, with and without the cost of making the vacancy, and hold at low temperature while few guests are paired. But where a vacancy costs less than the binding energy, most guests on these sites are paired in equilibrium, so the one with equilibrium vacancies counts from the pair, and equals the migration barrier. Clusters aren't allowed for. A guest that prefers another sort of site has to pay that difference too. A removed host atom goes to a reservoir at either of two limits. Each is where the host meets that pure element (body-centred cubic W; diamond) or, if that comes first, where the other element's vacancies cost nothing. Each method has its own limits, which are named as in r²SCAN. These are outer bounds, which ignore antisites, the host's other compounds and any that the guest would form. A relaxation volume is by how much the defect would swell the crystal at a fixed shape (which the bulk modulus also assumes), and directions are on the conventional cell's three axes.", "known_errors": "Against measurements, the main method's activation energies with equilibrium vacancies, taken at a pure element's chemical potential or midway between the two and not at these records' narrower limits, were 51% off on average (2.25 eV, and at worst 101% too high, for Mo in MoSi₂) for 10 cases in TiC, ZrC, NbC, NiAl, MoSi₂, TiSi₂, CoSi₂ and TiN, and 9 were too high. That misses our mark for the values. The other functionals erred alike. The cell's size and the search's limits explain a part. The rest, which wasn't tested, is probably that real samples are off stoichiometry, and diffuse by clusters of defects or along boundaries. So diffusion in a real film may be many decades faster. The barrier wasn't checked apart from the other terms. In tests, a final mesh 1.6 times as dense moved 9 barriers by 0.01 eV on average (0.4% of their size, and 0.03 eV at most), and 21 vacancies' formation energies by 0.03 eV on average (1.4% of their size, and 0.13 eV at most). Cells of twice the size moved 14 barriers by 0.09 eV on average (3.0% of their size, and 0.39 eV at most), and 12 vacancies' formation energies by 0.07 eV on average (2.3% of their size, and 0.29 eV at most). VASP in our DFT code's place moved 7 barriers by 0.01 eV on average (0.3% of their size, and 0.02 eV at most), and 4 vacancies' formation energies by 0.01 eV on average (0.3% of their size, and 0.02 eV at most). The search can miss a lower path or form. Of 53 routes that a test searched again, twice as hard and with other potentials, 4 ended with a saddle or a resting form over 0.1 eV lower, and 2 with one that much higher, by up to 23% of the barrier. Binding energies are less sure in proportion. The denser mesh moved 7 of them by 0.03 eV on average (9% of their size, and 0.06 eV at most), and the larger cells moved 10 by 0.04 eV (10%, and 0.14 eV at most).", "host": {"name": "W₂C", "structure": "ε-Fe₂N type, a hexagonal metal with half its octahedral holes filled", "space_group": "P-31m (162)", "r²SCAN lattice constants, Å": [5.226, 5.226, 4.745], "r²SCAN bulk modulus, GPa": 352, "supercell": "108 sites, at least 11.48 Å from their images", "formation energy, eV per atom": {"r²SCAN": -0.03, "PBEsol": -0.08, "RPBE": -0.05, "optB86b-vdW": -0.07}, "r²SCAN mean Bader charges, e": {"W": 0.89, "C": -1.78}, "r²SCAN chemical potentials, in eV from the pure elements'": {"W-rich": {"W": 0.0, "C": -0.08}, "C-rich": {"W": -0.04, "C": 0.0}}}, "values": {"migration barrier, eV": {"r²SCAN": 2.54, "PBEsol": 2.52, "RPBE": 2.44, "optB86b-vdW": 2.4}, "vacancy's formation energy, eV": {"against pure W": {"r²SCAN": 1.42, "PBEsol": 1.89, "RPBE": 1.39, "optB86b-vdW": 1.73}, "W-rich": {"r²SCAN": 1.42, "PBEsol": 1.87, "RPBE": 1.37, "optB86b-vdW": 1.7}, "C-rich": {"r²SCAN": 1.38, "PBEsol": 1.76, "RPBE": 1.31, "optB86b-vdW": 1.63}}, "activation energy with equilibrium vacancies, eV": {"W-rich": {"r²SCAN": 3.82, "PBEsol": 4.27, "RPBE": 3.69, "optB86b-vdW": 4.0}, "C-rich": {"r²SCAN": 3.77, "PBEsol": 4.16, "RPBE": 3.64, "optB86b-vdW": 3.92}}, "binding energy of the lowest pair, eV": {"r²SCAN": 0.15, "PBEsol": 0.13, "RPBE": 0.11, "optB86b-vdW": 0.1}, "activation energy at a fixed concentration of vacancies, eV": {"r²SCAN": 2.4, "PBEsol": 2.4, "RPBE": 2.33, "optB86b-vdW": 2.3}, "r²SCAN binding energy of a pair 4.75 Å apart, partly with the quicker settings, eV": -0.01, "the path's highest hop that moves the guest": {"in which": "an atom of W moves 2.88 Å and the guest moves 1.08 Å", "its top over the lowest pair, eV": {"r²SCAN": 2.34, "PBEsol": 2.37, "RPBE": 2.27, "optB86b-vdW": 2.25}}, "directions": "That barrier is for travel within the (0 0 1) plane or any equivalent. A vacancy that goes further than 5.3 Å from the guest wasn't tried, and might open more directions at that barrier.", "migration barrier in all three dimensions (an upper bound), eV": {"r²SCAN": 2.59, "PBEsol": 2.83, "RPBE": 2.6, "optB86b-vdW": 2.62}, "agreement": "r²SCAN, PBEsol, RPBE and optB86b-vdW put the migration barrier from 2.40 to 2.54 eV, a spread of 6% of r²SCAN's value."}, "rates": {"about": "Each is log₁₀ of a rate in s⁻¹, as ν exp(−E/kT) with that functional's energy. ν is 2.5 THz, the frequency in a sine-shaped well of the limiting hop's r²SCAN height, length and mass. That leaves out the entropy and the number of equivalent hops, which can add two or more decades, and an error of 0.1 eV is 0.75 decades at 400 °C.", "one pair's passages over the highest saddle": {"100 °C": {"r²SCAN": -21.9, "PBEsol": -21.7, "RPBE": -20.5, "optB86b-vdW": -20.1}, "400 °C": {"r²SCAN": -6.6, "PBEsol": -6.5, "RPBE": -5.9, "optB86b-vdW": -5.6}, "800 °C": {"r²SCAN": 0.5, "PBEsol": 0.5, "RPBE": 0.9, "optB86b-vdW": 1.1}}}, "the lowest form, in r²SCAN": {"form": "The guest is on a site of W, 0.43 Å from its centre. Empty site: W (3.4 Å from the guest).", "guest's nearest atoms' distances, Å": {"C": [1.91, 1.96, 1.96]}, "guest's Bader charge, e": 1.63, "guest's Bader volume, Å³": 2.3, "guest's moment, μB": 0.0, "relaxation volume, Å³": -8.5, "atoms around the guest (x y z from it, Å)": "C -0.64 -1.10 1.42; C 1.80 0.23 -0.74; C -0.70 1.68 -0.74; W 1.04 -1.23 -2.06; W -1.59 0.28 -2.06; W -2.47 -1.29 0.36; W 0.12 -2.79 0.36; W 0.99 1.72 -2.01; W 2.76 -1.28 0.35; W -2.49 1.75 0.35; W 1.06 -1.28 2.66; W -1.64 0.28 2.66; W 2.75 1.74 0.37; W 0.13 3.26 0.37; C 1.86 -2.77 -0.85; C -3.34 0.23 -0.85"}, "the highest saddle, in r²SCAN": {"on a hop in which": "an atom of W moves 3.25 Å", "that atom's nearest atoms' distances, Å": {"C": [2.09, 2.14, 2.59], "Be": [2.44], "W": [2.59]}, "guest's nearest atoms' distances, Å": {"C": [1.91, 1.95, 1.99], "W": [2.44]}, "guest's Bader charge, e": 1.62, "guest's Bader volume, Å³": 2.1, "guest's moment, μB": 0.0, "relaxation volume, Å³": -8.1, "atoms around the guest (x y z from it, Å)": "C 1.71 0.32 -0.78; C -0.87 -1.10 1.35; C -0.93 1.67 -0.54; W -1.24 0.88 1.91; W 0.88 -1.16 -2.06; W -1.75 0.40 -1.95; W -0.01 -2.74 0.34; W 0.82 1.81 -1.97; W 2.63 -1.20 0.33; W 0.79 -1.15 2.61; W -2.71 -1.23 0.37; W 2.65 1.81 0.35; W -0.11 3.25 0.41; C 1.72 -2.69 -0.86; C -0.89 -1.15 -3.18"}, "path": {"about": "Energies here are r²SCAN's with the quicker settings, over form A, which is the lowest with the final ones. These hops can be repeated without end, and each round advances the guest by 2.61 Å along [0 1 0] on average.", "forms": {"A": {"energy, eV": 0.0, "form": "The guest is on a site of W, 0.43 Å from its centre. Empty site: W (3.4 Å from the guest)."}, "B": {"energy, eV": 0.36, "form": "The guest lies off the sites, 0.74 Å from the nearest. Empty sites: W (0.7 Å from the guest), W (2.3 Å from the guest)."}, "C": {"energy, eV": 0.37, "form": "The guest lies off the sites, 1.08 Å from the nearest. Empty sites: W (1.1 Å from the guest), W (2.0 Å from the guest)."}, "D": {"energy, eV": 0.13, "form": "The guest lies off the sites, 1.5 Å from the nearest. Empty sites: W (1.5 Å from the guest), W (1.5 Å from the guest)."}}, "hops": [{"from": "A", "to": "B", "in which": "an atom of W moves 2.88 Å and the guest moves 1.08 Å", "top, eV": 2.33}, {"from": "B", "to": "C", "in which": "the guest moves 1.32 Å", "top, eV": 0.37}, {"from": "C", "to": "D", "in which": "an atom of W moves 3.25 Å", "top, eV": 2.54}, {"from": "D", "to": "C", "in which": "an atom of W moves 3.25 Å", "top, eV": 2.54}, {"from": "C", "to": "B", "in which": "the guest moves 1.32 Å", "top, eV": 0.37}, {"from": "B", "to": "A", "in which": "an atom of W moves 2.88 Å and the guest moves 1.08 Å", "top, eV": 2.33}, {"from": "A", "to": "A", "in which": "the guest moves 3.78 Å", "top, eV": 1.11}]}, "run_times": ["r²SCAN relaxation of the perfect supercell, in our DFT code (108 atoms): 67 s on 16 vCPUs (AMD EPYC).", "r²SCAN single points at the full cutoff, on the fine mesh with a search for lower electronic states, and on the coarse mesh, in our DFT code, 2 runs (107 to 108 atoms): 390 to 398 s each on 32 vCPUs (AMD EPYC, Intel Xeon).", "single points in PBEsol, RPBE, optB86b-vdW, in our DFT code, 2 runs (107 to 108 atoms): 149 to 164 s each on 8 vCPUs (AMD EPYC).", "relaxations of a reference crystal or molecule in each functional, in our DFT code, 8 runs (1 to 9 atoms): 4 to 70 s each on 8 vCPUs (AMD EPYC).", "a search for forms and paths with the learned potential PET-OMat-S 1.0, which only proposes structures (107 atoms): 873 s on 8 vCPUs (Intel Xeon).", "a stretch of the search for the lowest path, which is many r²SCAN relaxations and elastic bands, in our DFT code (107 atoms): 199 s on one H100.", "r²SCAN single points at the full cutoff, on the fine mesh with a search for lower electronic states, and on the coarse mesh, in our DFT code, 7 runs (107 to 108 atoms): 30 to 42 s each on one H100.", "single points in PBEsol, RPBE, optB86b-vdW, in our DFT code, 2 runs (107 to 108 atoms): 10 to 34 s each on one H100.", "a search for single sites' forms with the learned potential PET-OMat-S 1.0, which only proposes structures, 2 runs (107 to 108 atoms): 83 to 412 s each on 4 vCPUs (AMD EPYC).", "r²SCAN relaxations of one site, in our DFT code, 2 runs (107 to 108 atoms): 129 to 577 s each on 8 vCPUs (AMD EPYC, AMD EPYC 9755)."]}